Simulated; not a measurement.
{"formula": "V2O3(SeO3)2", "space_group": "P2_1/c", "property": "refractive index and optical absorption", "method": {"name": "r²SCAN+rVV10 by independent particles, moved to HSE06's gap, without excitons, local fields, phonons or spin–orbit coupling", "program": "dft", "known_error": "In our tests on 54 crystals with direct gaps over 1.2 eV, it missed the refractive index measured below the gap by 3% on average, while Abbe numbers were about a quarter too high, and absorption near the edge was often only half the measured."}, "notes": ["Local fields would lower the index and the absorption most for light polarised perpendicular to its layers. In our tests on four layered semiconductors, that index less the one within the layers was 0.2 to 0.6 too high, so a large birefringence may be half the real one, and a small one many times too small or of the wrong sign.", "The onsets share the error of HSE06's gap. In our tests on 25 oxides of early transition metals to which it gave 2 to 4 eV, HSE06 missed the measured gap, mostly an edge of absorption, by 0.4 eV on average, and was usually too wide.", "The remaining notes are on the crystal's structure and ground state.", "In our tests on thirteen oxides of pentavalent V, the gap in r²SCAN was from 13% narrower than the measured one to 30% wider, and more often wider."], "caution": "The crystal's structure or ground state is in some doubt; see the notes after the results.", "values": {"refractive_index_at_long_wavelengths": 2.16, "electronic_permittivity": 4.68, "refractive_index_at_589_nm": 2.26, "refractive_index_at_589_nm_by_polarisation": {"at 36° from c": 2.15, "along b": 2.27, "at 47° from a": 2.36}, "birefringence_at_long_wavelengths": 0.153, "birefringence_at_589_nm": 0.212, "abbe_number": 14, "onset_of_direct_absorption_at_1_per_μm_eV": 3.45, "onset_above_band_gap_eV": 0.14, "onset_of_direct_absorption_at_10_per_μm_eV": 3.53, "direct_absorption_at_589_nm_per_μm": 0, "efficiency_of_an_ideal_solar_cell_0.5_μm_thick_by_direct_absorption_percent": 1.5}, "structure": {"cell": {"a": 7.046, "b": 7.008, "c": 13.91, "beta": 101.2}, "sites": [["V", "4e", 0.0385, 0.1688, 0.4253], ["V", "4e", 0.388, 0.1286, 0.6313], ["Se", "4e", 0.0435, 0.72, 0.3581], ["Se", "4e", 0.4016, 0.6787, 0.6266], ["O", "4e", 0.0643, 0.537, 0.8412], ["O", "4e", 0.0918, 0.6967, 0.4829], ["O", "4e", 0.1708, 0.1707, 0.8932], ["O", "4e", 0.1864, 0.0618, 0.5305], ["O", "4e", 0.2023, 0.7355, 0.1656], ["O", "4e", 0.2025, 0.1924, 0.1654], ["O", "4e", 0.4672, 0.0974, 0.766], ["O", "4e", 0.4717, 0.7281, 0.4073], ["O", "4e", 0.4924, 0.1029, 0.3867]], "relaxed_in": "r²SCAN+rVV10", "starting_structure": "a calculated one from the Materials Project"}, "ground_state": {"method": "r²SCAN+rVV10", "program": "dft", "energy_above_hull_meV_per_atom": 0, "magnetic_order": "none"}, "notes_on_the_results": {"notes": ["Every transition is moved up by 1.07 eV, which makes the least direct gap 3.30 eV, as in HSE06. That is also its band gap.", "The transition across r²SCAN+rVV10's least direct gap, at Γ, is forbidden or nearly so: its Kane energy 2|p|²/m is under 0.01 eV. The first transition at that point whose mean Kane energy is 1 eV or more lies 1.98 eV higher.", "Some polarisation reaches 1 per μm at 3.44 eV, and at 3.55 eV all of them do, a spread of 0.12 eV. The first polarisation lies at 45° from c and the last at 36° from a, 88° apart.", "Up to 10 eV, the mean ε₂, smoothed by 0.1 eV, has peaks of 3.0 at 3.7 eV, 4.1 at 5.3 eV, 5.1 at 6.0 eV and 5.2 at 7.9 eV.", "The remaining notes are on the crystal's structure and ground state.", "Learned potentials relaxed some other structures of this formula and put them higher, and DFT didn't calculate them, so one may still be lower."]}, "run_times": {"this_property": ["HSE06 single point with band energies (52 atoms, 18 k-points, bands at 6 k-points): 57 s on 32 vCPUs (AMD EPYC).", "r²SCAN+rVV10 single point with independent-particle optics (52 atoms, 24 k-points, 412 bands, k·p interpolation between the k-points): 78 s on 16 vCPUs (AMD EPYC).", "r²SCAN+rVV10 single point with independent-particle optics (52 atoms, 24 k-points, 1 k-point for the optics, 112 empty bands): 56 s on 16 vCPUs (AMD EPYC).", "Together these used 66 vCPU-minutes."]}}